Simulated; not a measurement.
{"step": "NH3* + Cl* → NH2* + HCl*", "face": "RuAl(110)", "about": "Part of a network of reactions for the thermal atomic layer deposition of RuAl on itself. The slab was cut from the crystal at rev-vdW-DF2's lattice (a = 2.993 Å), and is 6.3 Å thick, with its lowest 50% of atoms held and Al and Ru outermost. In rev-vdW-DF2 its surface energy is 42% above that of the lowest face that was tried, (100), at chemical potentials midway between those of the film's equilibria with its two neighbouring solids. In rev-vdW-DF2's tests of this slab with Cl, CO and an adatom, a finer k-mesh than the energies' moved an energy of adsorption by up to 0.007 eV (0.4%), a wider cell (where the site was the same) by 0.01 eV (0.6%), and more held layers by 0.05 eV (2.7%), where the percentages are of those energies' mean size. The clean slab has no moment in rev-vdW-DF2, but r²SCAN+rVV10 has a magnetic state that is 1 meV an atom lower, which isn't used.", "method": "Plane-wave PAW DFT in our DFT code. rev-vdW-DF2 made the structures and vibrations, from starts that learned potentials proposed, and r²SCAN+rVV10, optB88-vdW and RPBE are single points on those structures. optB88-vdW is close kin to rev-vdW-DF2, so their agreement shows little, and RPBE has no dispersion, so it binds large fragments too weakly. A star marks what is adsorbed. Each fragment is alone in its cell on a clean face, where a film that grows is crowded and rough. Energies are electronic, with no zero-point energy unless they say so. The slab is Al32Ru32, with its lowest 32 atoms held, in a cell of 1.01 nm² by 22.5 Å, with a dipole correction. Its k-mesh is 2×2 shifted for structures and 3×3 for energies, which are extrapolated from a Gaussian smearing of 0.2 eV. Each energy had a search for lower electronic states. rev-vdW-DF2's also tested for a magnet, and the other methods have spin only where it found one. Wavenumbers are with the slab held still, so by the reduced mass the stretch of a bond to one of its atoms is too low, by up to about half where that atom is much the lighter. Reactants and products are each at their lowest found, and apart, from runs that aren't among those timed here. Atoms count as bonded within 1.22 times the sum of their covalent radii plus 0.1 Å, and hollows of different stacking aren't told apart.", "search": "The learned potential PET-MAD began 18 scans and 40 guesses with the bonds half made, and refined the lowest, which it also tried at 24 other places. Another learned potential climbed from 32 copies of the lowest tops. DFT tried 3 of the lowest paths, and a lower one may exist. Moves between sites and conformers are taken to be faster than the step. One calculator jumped between all these structures, which is the likely cause of any warning on its trajectory's energy.", "known_errors": ["Against 15 barriers of small molecules on Ru, Rh, Ir and NiAl, derived from measurements (three are those of functionals that match molecular beams, one of them RPBE), the mean absolute error was 0.41 eV (46% of the mean size) in rev-vdW-DF2, 0.50 (55%) in r²SCAN+rVV10, 0.35 (39%) in optB88-vdW and 0.16 (18%) in RPBE. On average rev-vdW-DF2 put the 7 from the gas 0.56 eV (77%) too low, the 5 splittings on the surface 0.29 eV (31%) too low and the 3 recombinations 0.28 eV (22%) too high. In rev-vdW-DF2, 29 differences between them of over 0.2 eV (0.87 on average) were 58% off, and 86% had the right sign. So rev-vdW-DF2 missed our pass mark (0.2 eV and 25%, with differences under 50% off and 85% right in sign). RPBE met it. Trends between faces are barely tested. No measured case had a halogen, a precursor or a large ligand, or was on Mo or a silicide.", "A random 162 steps were searched again on PET-MAD alone, about three times as hard and from another seed. In rev-vdW-DF2 its top was over 0.1 eV lower (about 14% of a typical barrier) in 24, and that much higher in 11. Only 10 of the lower ones were converged saddles that lead to the products, and those were at most 0.5 eV lower.", "As a test of the program alone, VASP made r²SCAN+rVV10 single points on the same structures for 1099 steps of smaller fragments without spin. Its barriers differed from our DFT code's by a mean 0.004 eV (0.6% of their mean size), and by at most 0.03."], "outcome": "The top is a saddle that was converged on DFT's forces, with a negative curvature along its mode. DFT relaxations from its two sides gave the structures before and after it. Those could stop at 0.05 eV/Å, so either may be a shelf and no true minimum.", "top_above_the_reactants_eV": {"rev-vdW-DF2": 1.62, "r²SCAN+rVV10": 1.72, "optB88-vdW": 1.57, "RPBE": 1.64, "range": "0.15 eV, 9% of their mean size (0.15 eV without RPBE)"}, "reaction_energy_eV": {"rev-vdW-DF2": 1.44, "r²SCAN+rVV10": 1.49, "optB88-vdW": 1.44, "RPBE": 1.41, "range": "0.08 eV, 6% of their mean size (0.05 eV without RPBE)", "signs": "agree"}, "rates": {"about": "By transition-state theory, at kT/h over the highest in free energy of the top and the two sides, with no tunnelling, diffusion or count of equivalent paths. Where two fragments meet, a constant is per site, and is to be multiplied by both coverages. The adsorbate's atoms vibrate harmonically on a rigid slab, with imaginary modes and those under 50 cm⁻¹ raised to that, which understates the entropy of what is loosely bound.", "°C": [200, 300, 400], "forward": {"rev-vdW-DF2_zero_point_change_to_the_top_eV": -0.15, "rev-vdW-DF2_prefactor_over_the_top_at_300_°C_per_s": "2.1e+12", "log10_rate_constant_per_s": {"rev-vdW-DF2": [-3.4, -0.6, 1.4], "r²SCAN+rVV10": [-4.5, -1.5, 0.6], "optB88-vdW": [-2.9, -0.2, 1.7], "RPBE": [-3.6, -0.8, 1.2], "range": [1.6, 1.3, 1.1], "range_without_RPBE": [1.6, 1.3, 1.1]}}, "backward": {"rev-vdW-DF2_zero_point_change_to_the_top_eV": -0.02, "rev-vdW-DF2_prefactor_over_the_top_at_300_°C_per_s": "2.5e+12", "log10_rate_constant_per_s": {"rev-vdW-DF2": [10.7, 11.0, 11.3], "r²SCAN+rVV10": [10.2, 10.6, 10.9], "optB88-vdW": [11.2, 11.5, 11.6], "RPBE": [10.1, 10.6, 10.9], "range": [1.1, 0.9, 0.7], "range_without_RPBE": [1.0, 0.9, 0.7]}}}, "in_rev-vdW-DF2": {"apart": {"NH3*": "N to 1 Ru", "Cl*": "Cl to 1 Al and 2 Ru", "HCl*": "Cl to 1 Ru", "NH2*": "N to 2 Ru"}, "along_the_path": {"before": {"eV_against_the_top_on_the_structures_mesh": -1.23, "parting_N1–H4_Å": 1.03, "forming_H4–Cl5_Å": 2.54, "bonded": "N to 1 Al; Cl to 1 Al and 2 Ru"}, "top": {"eV_against_the_top_on_the_structures_mesh": 0.0, "parting_N1–H4_Å": 2.69, "forming_H4–Cl5_Å": 1.31, "bonded": "N to 1 Al and 1 Ru; Cl to 1 Ru"}, "after": {"eV_against_the_top_on_the_structures_mesh": -0.02, "parting_N1–H4_Å": 3.62, "forming_H4–Cl5_Å": 1.3, "bonded": "N to 1 Al and 1 Ru; Cl to 1 Ru"}}, "at_the_top": {"bonds_to_the_slab_Å": {"N1–Al(s)": [1.95], "N1–Ru(s)": [2.21], "Cl5–Ru(s)": [2.58]}, "own_bonds_Å": {"N1–H2": 1.02, "N1–H3": 1.02, "H4–Cl5": 1.31}, "bader_charge_e": -0.64, "bader_charges_e": {"N1": -1.35, "H2": 0.34, "H3": 0.35, "H4": 0.28, "Cl5": -0.27}, "work_function_eV": {"clean": 4.91, "with_it": 4.25}, "d_band_centre_of_the_bonded_atoms_when_clean_eV": -0.83, "largest_move_of_a_slab_atom_Å": 0.13, "wavenumbers_cm-1": "69i 59 102 129 154 285 391 444 581 659 681 1496 2659 3327 3415", "structure_Å": "N1 0.00 0.00 1.67; H2 -0.75 -0.40 2.24; H3 0.80 0.20 2.27; H4 -1.12 2.14 2.83; Cl5 -1.08 3.43 2.65; Al(s) -0.36 1.08 0.08; Ru(s) 0.60 -1.39 0.05; Ru(s) -1.16 3.52 0.07"}}, "run_times": ["a search for a fragment's poses with the learned potential PET-MAD (68 atoms): 84 s on 16 vCPUs (Intel Xeon).", "a search for a step's saddles with the learned potential PET-MAD (69 atoms): 1,420 s on 16 vCPUs (Intel Xeon).", "rev-vdW-DF2 search for a saddle and its ends in our DFT code, with the learned potential PET-MAD choosing the steps, 2 runs (69 atoms): 365 to 470 s each on 16 vCPUs (AMD EPYC, Intel Xeon).", "rev-vdW-DF2 relaxation of a slab in our DFT code (64 atoms): 22 s on 16 vCPUs (AMD EPYC).", "rev-vdW-DF2 single point on a slab in our DFT code, with a search for lower electronic states, 3 runs (64 to 69 atoms): 40 to 566 s each on 16 vCPUs (AMD EPYC, Intel Xeon).", "r²SCAN+rVV10 single point on a slab in our DFT code, with a search for lower electronic states, 2 runs (64 to 69 atoms): 60 to 90 s each on 16 vCPUs (AMD EPYC).", "optB88-vdW single point on a slab in our DFT code, with a search for lower electronic states, 2 runs (64 to 69 atoms): 34 to 61 s each on 16 vCPUs (AMD EPYC, Intel Xeon).", "RPBE single point on a slab in our DFT code, with a search for lower electronic states, 2 runs (64 to 69 atoms): 20 to 22 s each on 16 vCPUs (AMD EPYC, Intel Xeon).", "searches for saddles and their ends with a learned potential, and not DFT (69 atoms): 34 s on one shared H100.", "rev-vdW-DF2 force constants of an adsorbate by finite differences in our DFT code (69 atoms): 418 s on 16 vCPUs (Intel Xeon)."]}